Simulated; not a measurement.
{"formula": "La2Pt3CuP4", "space_group": "P-4m2", "property": "optical response and colour of a metal", "method": {"name": "r²SCAN", "program": "dft", "known_error": "In our tests on 21 metals, its reflectance near 633 nm missed the measured one by 4 percentage points in the median, but by 19 to 28 in copper, TiN and AuAl₂, and in an earlier test by 38 in VN."}, "notes": ["The spectrum is that of independent particles, without local fields or spin–orbit coupling. The free electrons' damping isn't calculated, but taken as 0.1 eV. The transitions between bands are smeared by 0.1 eV, and their lifetimes, which would smooth peaks and dips, are left out.", "A reflectance is a flat surface's at normal incidence, and the colour is that of its mirror reflection in daylight. They and ε are means over polarisations. The film is free-standing and has that mean ε, and the sunlight is AM1.5G. The sphere is far smaller than the wavelength, and a value for a range is a mean over photon energy. The dip is the lowest clear local minimum from 390 to 750 nm, and its place is only rough.", "r²SCAN misplaces the f levels of La, so the transitions from or to them are unreliable.", "The lowest plasmon is taken as the first energy at which ε₁ rises through zero with an ε₂ under 2, or under 5 if that zero is sharp. The strongest peak of energy loss can lie far higher. Over 8 eV ε₁ often grazes zero, so the plasmon can be many eV wide, and another zero could have counted. Its energy hasn't been tested against measurement."], "structure": {"cell": {"a": 4.33, "c": 9.491}, "sites": [["La", "2g", 0, 0.5, 0.2507], ["Pt", "1a", 0, 0, 0], ["Pt", "2g", 0, 0.5, 0.612], ["Cu", "1b", 0.5, 0.5, 0], ["P", "1c", 0.5, 0.5, 0.5], ["P", "1d", 0, 0, 0.5], ["P", "2g", 0, 0.5, 0.8711]], "relaxed_in": "r²SCAN", "starting_structure": "a calculated one from the Alexandria database"}, "values": {"unscreened_plasma_energy_of_free_electrons_eV": 3.39, "least_unscreened_plasma_energy_over_polarisations_eV": 2.25, "polarisation_of_plasmon_and_onset": "across c", "lowest_plasmon_eV": 16.77, "interband_onset_eV": null, "reflectance_percent": {"450 nm": 45, "550 nm": 40, "633 nm": 41, "650 nm": 41}, "permittivity_at_633_nm": {"ε1": 4.6, "ε2": 12}, "dip_in_reflectance": {"wavelength_nm": 570, "reflectance_percent": 39}, "interband_ε2": {"0.5 eV": 53, "0.75 eV": 36, "1 eV": 31, "1.25 eV": 19, "1.5 eV": 16, "2 eV": 12, "3 eV": 14, "5 eV": 8.6}, "colour_CIELAB": {"L*": 70, "a*": 1, "b*": -5, "C*": 5}, "sunlight_absorbed_by_an_opaque_piece_percent": 50, "daylight_through_a_10_nm_film_percent": 34, "width_of_hyperbolic_range_eV": 0.0, "absorption_of_a_small_sphere_in_water_um2_per_um3": {"400 to 700 nm": 14, "700 to 1350 nm": 7.5}, "mean_interband_ε2_from_800_to_2500_nm": 29}, "ground_state": {"method": "r²SCAN", "program": "dft", "energy_above_hull_meV_per_atom": 82, "magnetic_order": "none"}, "notes_on_the_results": {"notes": ["The free electrons' plasma energy is 3.39 eV (3.8 across c and 2.3 along c). The plasmon is given for light polarised across c, where the crystal conducts best. That polarisation's ε₁ first rises through zero at 1.70 eV, but with an ε₂ of 12 that is too damped to count as a plasmon. The lowest zero that is sharp, or has little loss, is the plasmon at 16.77 eV.", "Up to 8 eV, the mean ε₂ of the transitions between bands has a local peak of 15 at 2.7 eV. For light polarised across c, the ε₂ of the transitions between bands is already over 1 at 0.3 eV, the lowest energy that is looked at, so no onset is given. A clear window, in which it stays under 1 just above the plasmon, is looked for only where the plasmon lies under 5 eV.", "At 633 nm, depending on the polarisation, it reflects 40% across c and 43% along c, a contrast of 3 points.", "The absorption of a small sphere of it in water has no strong, clear peak between 0.5 and 5 eV, but rises to 49 μm² per μm³ by 5 eV. The sphere's plasmon needs ε₁ near −3.5 and a small ε₂.", "From 0.32 eV to 1.69 eV, ε₁ is negative for one polarisation and positive for another, and that is the widest of several such stretches. But to count as hyperbolic it has to be larger in size than ε₂ in both, and no such range is 0.05 eV wide. Within that stretch it comes nearest at 0.44 eV, where ε is −47 + 80i across c and 17 + 47i along c."]}, "run_times": {"this_property": ["r²SCAN single point with independent-particle optics (10 atoms, 384 k-points, 192-point k-mesh for the optics, 150 bands, k·p interpolation between the k-points): 1.7 min on 4 vCPUs (AMD EPYC)."]}}